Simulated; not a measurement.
{"film": "amorphous In–Ga–Zn oxide (In:Ga:Zn = 3:2:1)", "defect": "an added H₂ molecule", "series": "H₂ molecules in amorphous In–Ga–Zn oxide (In:Ga:Zn = 3:2:1), from site to site", "method": "Plane-wave PAW DFT in our DFT code, at the one k-point (¼, ¼, ¼) and at the film's own fixed lattice. r²SCAN found the structures, with the middle of a smooth cutoff at 330 eV in the searches and then at 540 eV. HSE06, DD-PBE0 and HISS are single points at those structures, at 510 eV. DD-PBE0 has 1/ε∞ = 0.267 of exact exchange, by the film's calculated ε∞, and HISS is a double range-separated hybrid. An even number of electrons was relaxed without spin, and then tested for a lower magnetic state in r²SCAN, but in the hybrids only at saddles with a narrow gap. \"HSE06, relaxed\" is no single point, but has each structure converged again in HSE06. At each charge DFT relaxed starting structures about the site, and for a full shell that stayed there a learned potential proposed more. The lowest form at the site was taken, which needn't be the lowest in the cell. Where hops were searched, it then settled, step by step, into any lower minimum that it reaches with its electrons kept, either over less than 0.2 eV or, if that minimum is no hop away, by a way no higher than its lowest hop. Values are for the settled form unless they say otherwise. Only intact H₂ was searched, and a split pair may lie lower. Its turning is treated as a harmonic vibration, which is crude in a wide void. A formation energy has the Fermi level at the conduction edge, counts O from ½O₂ and H from ½H₂ at rest, and has Kumagai and Oba's correction for a charge's images. A level (q/q′) is the Fermi level at which those charges tie. Levels are counted from the same method's conduction edge in the perfect cell, with its atoms at rest, so a negative one is in the gap and a positive one in the band. That edge is at Γ, from a 2×2×2 mesh. Electrons that spread over more than a quarter of the atoms are the band's, and give no value. Atoms' shares and charges, lengths and harmonic wavenumbers are r²SCAN's. A free energy adds the ideal gas and three modes for each atom that comes or goes, and no other change in the film's vibrations or edges. To see whether the glass itself had relaxed, each full shell's form was undone, with any missing O put back in the best of up to 25 holes. A form one hop away wasn't, and may include such a gain. It's the end of one of the lowest few hops, and others may end lower. In, Ga and Zn count as bonded to O within 2.65, 2.35 and 2.5 Å, and to H within 2.45, 2.2 and 2.25. A bond to O is broken or made if it passes that by 0.15 Å on both sides. Coordinates are in Å from the O, the vacant site, the H or the middle of two H.", "film's_making": "The film is modelled by 8 cubic, periodic and stoichiometric cells of 174 atoms, with no surface and no hydrogen of their own. A learned potential cooled each from a melt, at 10 K/ps from 1,900 to 700 K, at no pressure. r²SCAN relaxed the cells to zero pressure, though a cube keeps a shear stress of about 1 GPa, and aged them: it put a vacancy (neutral, and +2) or a proton at each O, or a hydride beside each metal atom, relaxed, undid that and relaxed again, and kept any form that was over 0.04 eV lower with no O–O or metal–metal bond. A wider search can still find lower ones. A sputtered or ALD film isn't made so, and its structure may differ.", "known_errors": "At 34 sites r²SCAN's search was repeated with twice the effort and another seed. Of their 60 forms, 49 kept their energy within 0.05 eV. Seven came out lower, by up to 0.4 eV (about 30% of r²SCAN's gap), and four higher, by up to 0.75. Forms in five compositions were relaxed again in cells eight times as large, in r²SCAN at the lower cutoff and with no new search. Some bare vacancies then gave their electrons to the band, and fell by 0.4 to 1.5 eV (30% of r²SCAN's gap or more), so the small cell can hold forms that a film wouldn't. They were all three neutral ones whose filled level lay within 0.3 eV of the conduction edge, three of 13 from there to 0.7, and seven of nine at +1 within 0.6, but none of 13 deeper forms. With electrons kept at the defect, 39 levels moved by 0.05 eV (root mean square; 4% of that gap), and 81 formation energies by 0.06, but 20 others, in which more than five atoms move over 0.5 Å, by 0.18 (15%). At the same structures, 16 r²SCAN levels differed in VASP by 0.04 eV, and 40 formation energies by 0.07 (root mean squares; 3 and 5% of the gap). From each method's conduction edge, 29 levels lay on average 0.57 eV higher in r²SCAN than in the RPA with G₀W₀'s edge, and 0.40 higher in HSE06 (19 and 14% of G₀W₀'s gap). DD-PBE0's and HISS's differed from the RPA's by 2 and 5% of it (root mean squares), though their gaps are 17% wider.", "lab_check": "We found no measured energy of H₂ in such a film, so that is unchecked. In crystalline ZnO, r²SCAN's harmonic H–H stretch was 1.4% under the one that measured lines imply.", "cell": {"atoms": "In36 Ga24 Zn12 O102", "side_Å": 12.98, "film's_density_g/cm³": 6.15}, "site": "cell 5, site 151, an O that was chosen beside its cell's widest void", "cell's_gap_eV": {"r²SCAN": 1.36, "HSE06": 2.47, "DD-PBE0": 3.33, "HISS": 3.4, "HSE06, relaxed": 2.52}, "charges": [{"charge": "0", "starting_structures": "33, of which 4 went to another place or bonding", "hydrogen_is": "H₂", "hydrogen": [{"nearest_O_Å": 2.39, "its_metals": "In at 2.35 Å (5 O)", "other_H_Å": 0.753, "Bader_charge_e": -0.02}, {"nearest_O_Å": 2.312, "its_metals": "In at 2.40 Å (5 O)", "other_H_Å": 0.753, "Bader_charge_e": 0.01}], "from_the_chosen_site_Å": 2.63, "film's_change": {"furthest_move": "O by 0.55 Å", "move_over_0.5_Å": "1 O", "bonds_broken": "1 In–O and 1 Ga–O", "bonds_made": "1 Ga–O"}, "atoms_within_3.5_Å_xyz": "H -0.19 -0.28 0.17; H 0.19 0.28 -0.17; In -1.29 1.46 1.31; O 2.49 -0.24 0.57; O 0.74 1.76 -1.86; O -1.82 -0.69 1.87; O -2.01 1.74 -0.60; O 1.33 -1.69 -1.71; Ga 2.08 -1.92 -0.06; O -2.05 -1.57 -1.40; O 0.89 -2.56 1.16; Zn -1.12 1.42 -2.40; O 0.03 1.04 2.85; Ga -0.42 -2.10 -2.21; In 1.90 0.06 2.60; In 1.69 0.09 -2.80; O -0.43 -0.39 -3.26; In -2.93 -1.83 0.51", "H's_wavenumbers_cm⁻¹": [4208, 803, 647, 389, 373, 297], "formation_energy_eV": {"r²SCAN": 0.15, "HSE06": 0.29, "DD-PBE0": 0.28, "HISS": 0.25, "HSE06, relaxed": 0.29}, "to_add_for_a_free_energy_eV": {"for its H, against 0.05 bar of H₂": {"100 °C": 0.62, "250 °C": 0.84, "400 °C": 1.05}}}], "note_on_the_runs": "A run of rough relaxations has up to four, with the time of all and the steps of the longest.", "run_times": ["rough r²SCAN relaxations of a search, in our DFT code, 11 runs (174 to 176 atoms): 57 to 1,746 s each on 4 vCPUs (AMD EPYC, Intel Xeon).", "relaxations with a learned potential, and not DFT (176 atoms): 7 s on one shared H100.", "r²SCAN relaxation and single point, in our DFT code, 3 runs (174 to 176 atoms): 168 to 631 s each on 8 vCPUs (AMD EPYC, Intel Xeon).", "single points in HSE06, DD-PBE0, HISS, with the search for lower states, in our DFT code, 2 runs (174 to 176 atoms): 41 to 48 s each on one H100.", "HSE06 relaxation and single point, in our DFT code, 2 runs (174 to 176 atoms): 25 to 28 s each on one H100.", "r²SCAN force constants by finite differences, in our DFT code (176 atoms): 308 s on 8 vCPUs (AMD EPYC).", "the molecule H₂ in each method, in our DFT code (2 atoms): 179 s on 8 vCPUs (AMD EPYC).", "single points in r²SCAN, HSE06, DD-PBE0, HISS, with the search for lower states, in our DFT code (174 atoms): 139 s on one H100.", "single points in HSE06, with the search for lower states, in our DFT code (174 atoms): 41 s on one H100."]}